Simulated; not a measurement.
{"formula": "Li3Ca2MoO6", "space_group": "C2/m", "property": "relaxed structure and formation energy", "method": {"name": "r²SCAN+U (U = 2.7 eV on Mo)", "program": "dft", "known_error": "On oxides and halides with a U in our tests, it missed measured formation enthalpies by 0.03 eV per atom and volumes by 1% on average. Its competing phases and elements may have used any of our builds. Put on one zero, their energies agreed within 0.13 meV per atom in nine of ten, but about one magnetic run in fifty ended in another state."}, "notes": ["A learned potential took the relaxation's first steps, and DFT finished it. No distortion of lower symmetry was looked for, except any that an order of spins or orbitals brings, so the crystal may be unstable against one.", "The hull is built from a list of measured and predicted phases of these elements, in the same method. Most of those were relaxed by a learned potential and then loosely by DFT, which in a few left the potential's cell as it was.", "The energies of the metals with a U, and of O₂, F₂ and Cl₂, each have a shift that is fitted to measured formation enthalpies.", "A label such as Li1 counts that element's sites, in the structure's order.", "The formation energy is relative to bcc Li, fcc Ca, Mo's fitted energy and O₂'s fitted energy.", "Our list of phases has no other structure of this formula, so none was compared.", "Its gap is called direct or indirect in the zone of the magnetic cell, which is twice as large as the crystal's primitive cell and folds its bands.", "The gap in r²SCAN+U may be too narrow, but a U on Mo or W can also open a gap in a crystal that is really a metal.", "r²SCAN+U can choose the wrong magnetic order, or give one to a crystal that really has none.", "A U can give moments to a compound with one d electron that really has none, as it does the metal SrVO₃, and VO₂, whose ions really pair."], "caution": "Some of these results are doubtful; see the notes after them.", "values": {"formation_energy_eV_per_atom": -2.518, "energy_above_hull_meV_per_atom": 61, "band_gap_eV": 1.44, "gap_is_direct": false, "least_direct_gap_eV": 1.46, "density_g_per_cm3": 3.59, "volume_Å3_per_atom": 11.28, "magnetic_order": "antiferromagnetic", "kind_of_order_is_decided_in_this_method": true, "net_moment_μB_per_formula_unit": 0.0, "dimensions_of_bonding": 3, "is_polar": false, "nearest_neighbours_Å": {"Mo–O": 1.98, "Li–O": 2.0, "Ca–O": 2.31}, "neighbours": {"Li1": "6 O (4 at 2.22 and 2 at 2.33 Å) [LiO₆ octahedron, angles 77 to 103°]", "Li2": "4 O (2 at 2.00 and 2 at 2.09 Å) [LiO₄, with angles of 87, 97, 102 and 172°]", "Ca": "6 O (4 at 2.31 and 2 at 2.36 Å) [CaO₆ octahedron, angles 73 to 100°]", "Mo": "6 O (4 at 1.98 and 2 at 2.03 Å) [MoO₆ octahedron]", "O1": "3 Li (2 at 2.00 and 1 at 2.33 Å), 1 Mo at 2.03 Å and 2 Ca at 2.31 Å", "O2": "1 Mo at 1.98 Å, 2 Li at 2.09 and 2.22 Å and 2 Ca at 2.31 and 2.36 Å"}, "shortest_distances_of_other_pairs_Å": {"Li–Li": 2.5, "Li–Mo": 2.89, "Li–Ca": 3.1, "Ca–Ca": 3.2, "Ca–Mo": 3.23}, "lowest_mixture_of_other_formulas": [{"formula": "Li4MoO5", "space_group": "C2/c", "share_of_atoms": 0.556, "formation_energy_eV_per_atom": -2.256, "structure_is_from": "OQMD"}, {"formula": "CaO", "space_group": "Fm-3m", "share_of_atoms": 0.333, "formation_energy_eV_per_atom": -3.293, "structure_is_from": "the Materials Project"}, {"formula": "LiMoO2", "space_group": "R-3m", "share_of_atoms": 0.111, "formation_energy_eV_per_atom": -2.058, "structure_is_from": "the Materials Project"}], "energy_above_that_mixture_meV_per_atom": 61}, "structure": {"cell": {"a": 5.528, "b": 9.924, "c": 5.211, "beta": 108.72}, "sites": [["Li", "2a", 0, 0, 0], ["Li", "4g", 0, 0.3738, 0], ["Ca", "4h", 0, 0.1692, 0.5], ["Mo", "2d", 0, 0.5, 0.5], ["O", "4i", 0.2689, 0, 0.7342], ["O", "8j", 0.2134, 0.36, 0.7358]], "relaxed_in": "r²SCAN+U (U = 2.7 eV on Mo)", "before_relaxation": {"source": "a calculated one from the Alexandria database", "space_group": "C2/m", "cell": {"a": 5.588, "b": 10.061, "c": 5.237, "beta": 107.87}, "sites": [["Li", "2a", 0, 0, 0], ["Li", "4g", 0, 0.366, 0], ["Ca", "4h", 0, 0.172, 0.5], ["Mo", "2d", 0, 0.5, 0.5], ["O", "4i", 0.2759, 0, 0.7264], ["O", "8j", 0.2176, 0.3557, 0.7394]]}}, "notes_on_the_results": {"notes": ["Through its 6 O, Li1 shares edges with 4 Li, 4 Ca and 2 Mo, and corners with 4 Ca and 2 Mo. Through its 4 O, Li2 shares edges with 3 Li and 2 Mo, and corners with 8 Ca. Through its 6 O, Ca shares edges with 2 Li, 3 Ca and 3 Mo, and corners with 10 Li. Through its 6 O, Mo shares edges with 6 Li and 6 Ca, and corners with 2 Li.", "The Li₄MoO₅ in the mixture lies 11 meV per atom below a measured form, which is in space group P-1 (COD 1535531).", "Occupations of the d shells' natural orbitals, out of 1 for each spin, with U = 2.7 eV on Mo: Mo, majority 0.99, 0.41, 0.39, 0.33 × 2 and minority 0.39, 0.38, 0.30 × 2, 0.25.", "The electrons with a U may settle in several states, and this is the lowest that a search found in this cell."]}, "run_times": {"relaxation_and_ground_state": ["The learned potential PET-MAD, first guess at the structure, which DFT may not use (12 atoms): 8 s on 4 vCPUs (AMD EPYC).", "r²SCAN+U single point, 11 runs: from 5 s (12 atoms, 80 k-points, light settings) to 19 s (12 atoms, 80 k-points, spin-polarised) on 4 vCPUs (Intel Xeon), summing to 2.2 min.", "r²SCAN+U single point, 4 runs (spin-polarised): from 12 s (24 atoms, 40 k-points, light settings) to 47 s (24 atoms, 144 k-points) on 16 vCPUs (Intel Xeon), summing to 89 s.", "r²SCAN+U search for the lowest filling of the orbitals, 2 runs (spin-polarised, light settings): 18 s (24 atoms, 12 k-points) and 57 s (12 atoms, 3×3×3 k-mesh) on 4 vCPUs (Intel Xeon).", "r²SCAN+U relaxation (12 atoms, 80 k-points, spin-polarised, 6 steps): 19 s on 16 vCPUs (Intel Xeon).", "r²SCAN+U single point with band energies, 3 runs (24 atoms, 144 k-points, spin-polarised): from 55 s (bands at 15 k-points) to 69 s (bands at 142 k-points) on 16 vCPUs (Intel Xeon), summing to 3.1 min.", "Together these used 93 vCPU-minutes."]}}